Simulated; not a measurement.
{"formula": "EuMg2H6", "space_group": "P4/mmm", "property": "relaxed structure and formation energy", "method": {"name": "r²SCAN", "program": "dft", "known_error": "On compounds other than oxides and halides in our tests, it missed measured formation enthalpies by 0.06 eV per atom and volumes by 1.6% on average. Its competing phases and elements may have used one too. Put on one zero, their energies agreed within 0.13 meV per atom in nine of ten, but about one magnetic run in fifty ended in another state."}, "notes": ["A learned potential took the relaxation's first steps, and DFT finished it. No distortion of lower symmetry was looked for, except any that an order of spins or orbitals brings, so the crystal may be unstable against one.", "The hull is built from a list of measured and predicted phases of these elements, in the same method. Most of those were relaxed by a learned potential and then loosely by DFT, which in a few left the potential's cell as it was.", "The formation energy leaves out zero-point energy, which matters with so much hydrogen.", "A label such as H1 counts that element's sites, in the structure's order.", "The formation energy is relative to distorted bcc Eu (antiferromagnetic in r²SCAN), hcp Mg and H₂ molecules.", "Our list of phases has no other structure of this formula, so none was compared.", "r²SCAN can make the volume of a compound of divalent Eu 5% too small.", "r²SCAN can choose the wrong magnetic order in a metal."], "caution": "Some of these results are doubtful; see the notes after them.", "structure": {"cell": {"a": 3.725, "c": 7.962}, "sites": [["Eu", "1a", 0, 0, 0], ["Mg", "2h", 0.5, 0.5, 0.2738], ["H", "1c", 0.5, 0.5, 0], ["H", "1d", 0.5, 0.5, 0.5], ["H", "4i", 0, 0.5, 0.208]], "relaxed_in": "r²SCAN", "before_relaxation": {"source": "a calculated one from the Materials Project", "space_group": "P4/mmm", "cell": {"a": 3.728, "c": 7.97}, "sites": [["Eu", "1a", 0, 0, 0], ["Mg", "2h", 0.5, 0.5, 0.2737], ["H", "1c", 0.5, 0.5, 0], ["H", "1d", 0.5, 0.5, 0.5], ["H", "4i", 0, 0.5, 0.2081]]}}, "values": {"formation_energy_eV_per_atom": -0.418, "energy_above_hull_meV_per_atom": 0, "cohesive_energy_eV_per_atom": 2.6, "band_gap_eV": 0.0, "states_at_fermi_level_per_eV_per_atom": 0.011, "unenhanced_sommerfeld_coefficient_mJ_per_K2_per_mol_of_atoms": 0.03, "density_g_per_cm3": 3.1, "volume_Å3_per_atom": 12.28, "magnetic_order": "ferromagnetic", "kind_of_order_is_decided_in_this_method": false, "net_moment_μB_per_formula_unit": 7.0, "dimensions_of_bonding": 3, "is_polar": false, "nearest_neighbours_Å": {"Mg–H": 1.8, "Eu–H": 2.49}, "neighbours": {"Eu": "12 H (8 at 2.49 and 4 at 2.63 Å) [EuH₁₂ cuboctahedron]", "Mg": "6 H (1 at 1.80, 4 at 1.93 and 1 at 2.18 Å) [MgH₆ octahedron, uneven bonds, angles 74 to 106°]", "H1": "2 Mg at 2.18 Å (180° apart) and 4 Eu at 2.63 Å", "H2": "2 Mg at 1.80 Å (180° apart)", "H3": "2 Mg at 1.93 Å (149° apart) and 2 Eu at 2.49 Å"}, "shortest_distances_of_other_pairs_Å": {"Eu–Mg": 3.42, "Mg–Mg": 3.6, "Eu–Eu": 3.73}, "lowest_mixture_of_other_formulas": [{"formula": "EuMgH4", "space_group": "Cmc2_1", "share_of_atoms": 0.667, "formation_energy_eV_per_atom": -0.488, "structure_is_from": "the Materials Project"}, {"formula": "MgH2", "space_group": "P4_2/mnm", "share_of_atoms": 0.333, "formation_energy_eV_per_atom": -0.265, "structure_is_from": "the Materials Project"}], "energy_above_that_mixture_meV_per_atom": -4}, "notes_on_the_results": {"notes": ["The states at the Fermi level are averaged over about 0.1 eV. The mesh of k-points doesn't resolve so few, so they and the Sommerfeld coefficient are only rough.", "The relaxed crystal is itself among the listed phases, one from the Materials Project, and the Materials Project or the COD lists a sample in its space group.", "The magnetic order is undecided, since the lowest states are too close to rank with confidence.", "The gap depends on the order: in r²SCAN and on the same k-points, another state, with opposed spins and no net moment, has a gap of 0.21 eV.", "Any gap is under 0.05 eV, as the valence and conduction bands touch or nearly do. They are at most 0.02 eV apart. r²SCAN puts europium's filled 4f states too high, which often closes a gap, and then makes its magnetic order unreliable. In that functional the crystal's electrons nearly fill whole bands, so the real one may well be a semiconductor."]}, "run_times": {"relaxation_and_ground_state": ["r²SCAN single point, 6 runs (spin-polarised): from 7 s (9 atoms, 72 k-points) to 12 s (9 atoms, 784 k-points) on 4 vCPUs (AMD EPYC), summing to 55 s.", "r²SCAN single point, 6 runs (spin-polarised): from 6 s (18 atoms, 243 k-points, light settings) to 12 s (36 atoms, 96 k-points, light settings) on 16 vCPUs (AMD EPYC), summing to 50 s.", "r²SCAN relaxation (9 atoms, 192 k-points, spin-polarised, 6 steps): 13 s on 4 vCPUs (AMD EPYC).", "r²SCAN relaxation (9 atoms, 384 k-points, spin-polarised, 2 steps): 6 s on 16 vCPUs (AMD EPYC).", "r²SCAN single point with band energies, 2 runs (9 atoms, 784 k-points, spin-polarised): 9 s (bands at 207 k-points) and 11 s (bands at 570 k-points) on 16 vCPUs (AMD EPYC).", "r²SCAN single point with band energies, 3 runs (9 atoms, 784 k-points, spin-polarised): from 11 s (bands at 13 k-points) to 15 s (bands at 15 k-points) on 4 vCPUs (AMD EPYC), summing to 38 s.", "Together these used 27 vCPU-minutes."]}}